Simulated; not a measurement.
{"formula": "IrSbAs", "space_group": "P2_1/c", "property": "point defect", "of": {"defect": "S on As's site"}, "method": {"name": "HSE06 supercell at one k-point, with the atoms held where r²SCAN left them after a search in PBEsol, and corrected for its size", "program": "VASP 6.6.1, with our DFT code for the band gap and the permittivities, our DFT code for the step to the valence-band top, and pydefect 0.10.1 for the correction", "known_error": "Twenty donors' levels were 0.13 eV from measured ones on average, but the eight deeper than 0.1 eV were 0.3 off and the worst 1.2. Any check of this hybrid's levels against measurement, here or in the notes, used r²SCAN's step from the supercell's highest filled level to the valence-band top. None was repeated with the hybrid's own step, which is used here. That step is calculated in our DFT code, and is taken to be the same in VASP."}, "notes": ["Charges from +1 to −1 were calculated, in a supercell of 48 atoms whose images lie 9.5 Å apart. There, at one mean-value k-point, away from Γ, VASP relaxed eleven defect structures with PBEsol, and then, with r²SCAN, the best at each charge that the defect held. A relaxation stops, often at its first step in the second functional, once it is predicted to gain under 4 meV more in the first or 8 meV in the second, and that gain is counted. One that runs out of steps may have up to 50 meV left. The size correction (after Kumagai and Oba) uses a static permittivity of 26 to 28 by axis.", "This method has missed carriers that trap themselves on low-spin Co in its oxides, so it may miss one on Ir here, and a level near a band edge may in truth be deeper.", "Only the nearest neighbours are listed, so longer bonds may be left out."], "caution": "The crystal's structure or ground state is in some doubt; see the notes after the results.", "values": {"host_band_gap_eV": 1.27, "stable_charges": [1, -1], "further_charges_may_be_stable": true, "transition_levels": [{"charges": "+1/-1", "above_valence_band_eV": 0.85, "below_conduction_band_eV": 0.42}]}, "structure": {"cell": {"a": 6.383, "b": 6.344, "c": 6.442, "beta": 113.64}, "sites": [["Ir", "4e", 0.2153, 0.008, 0.204], ["Sb", "4e", 0.3459, 0.6276, 0.1301], ["As", "4e", 0.1524, 0.136, 0.8226]], "relaxed_in": "r²SCAN", "starting_structure": "a calculated one from the Alexandria database"}, "ground_state": {"method": "r²SCAN", "program": "our DFT code", "energy_above_hull_meV_per_atom": 0, "magnetic_order": "none"}, "notes_on_the_results": {"notes": ["VASP then ran HSE06 on three of the defect's structures and on the perfect cell, with the atoms held. Those are the states that were stable in r²SCAN or might become so, and the hybrid hasn't tested any other charge. The valence-band top is the perfect cell's highest level, moved by HSE06's own step from its k-point to the true top, and the gap of 1.3 eV is HSE06's by our DFT code. These values leave out spin–orbit coupling, which narrows the ground state's gap by 0.05 eV. The step from the perfect cell's highest filled level to the valence-band top is 0.23 eV, by two HSE06 runs in our DFT code on r²SCAN's structures: the perfect supercell at its one k-point, and the crystal's own cell on a k-mesh. Having only one k-point shifts that level, usually downwards through the exact exchange, and counting the step from it cancels that error.", "As the Fermi level rises through the gap, the defect's charge goes from +1 to −1. (+1/−1) lies 0.85 eV above the valence-band top and 0.42 eV below the conduction-band bottom. It takes more than one electron at once, but there the charge 0 lies 0.03 eV higher, so near that a negative U isn't shown.", "Counting from the valence-band top, the study from r²SCAN's energies, in the same gap, has (+1/−1) at 0.94 eV.", "At a charge of +1, it has 3 Ir at 2.37 to 2.43 Å and 1 Sb at 2.67 Å, where As had 3 Ir at 2.46 Å and 1 Sb at 2.66 Å. At a charge of −1, it has 3 Ir at 2.49 Å and 1 Sb at 2.63 Å, where As had 3 Ir at 2.46 Å and 1 Sb at 2.66 Å.", "The remaining notes are on the crystal's structure and ground state.", "Without spin–orbit coupling, a narrow gap in r²SCAN of a compound of Sb, Te, Hg or Tl can be too wide as well as too narrow."]}, "run_times": {"this_property": ["Our DFT code, r²SCAN single point (12 atoms, 40 k-points): 13 s on 4 vCPUs (AMD EPYC).", "Our DFT code, HSE06 single point with band energies (12 atoms, 72 k-points, bands at 5 k-points): 4.0 min on 16 vCPUs (AMD EPYC).", "Our DFT code, r²SCAN single point with band energies (12 atoms, 80 k-points, bands at 4 k-points): 13 s on 4 vCPUs (AMD EPYC).", "Our DFT code, r²SCAN DFPT Γ-point phonons, permittivity and Born charges with their ground state (12 atoms, 96 k-points, 490-point k-mesh for the density and further k-points of its own for the field's response): 3.8 min on 16 vCPUs (AMD EPYC).", "pydefect, finite-size charge corrections, 12 runs: 2 to 4 s each on 4 vCPUs, summing to 32 s.", "Our DFT code, HSE06 single point of the perfect supercell for the step to the valence-band top (48 atoms, 1 k-point): 25 s on 16 vCPUs (Intel Xeon).", "Our DFT code, HSE06 single point with band edges for the step to the valence-band top (12 atoms, 100 k-points): 46 s on 16 vCPUs (Intel Xeon).", "Its runs, timed or not, include those on the perfect crystal, and the semilocal search for the defect's structures."]}}